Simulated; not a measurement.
{"formula": "Y2C", "space_group": "R-3m", "property": "relaxed structure and ground state", "method": {"name": "r²SCAN", "program": "ABINIT 10.8.3", "in_general": "The crystal is relaxed with density functional theory in ABINIT, a plane-wave PAW code, using r²SCAN, a meta-GGA functional, with spin. DFT starts from a learned potential's guess (PET-MAD or PET-OMat) where that lies near the starting structure, and from the starting structure too where the guess goes far. A few collinear magnetic orders are tried wherever a moment survives, and the relaxation keeps the starting symmetry unless such an order lowers it. All this is at 0 K, for perfectly ordered crystals, without zero-point energy, spin–orbit coupling, a Hubbard U or long-range dispersion forces. ABINIT's PAW files are the JTH set, which was made with PBE."}, "structure": {"cell": {"a": 3.62, "c": 18.407}, "sites": [["Y", "6c", 0, 0, 0.2605], ["C", "3a", 0, 0, 0]], "relaxed_in": "r²SCAN", "starting_structure": "a measured one from the Crystallography Open Database", "before_relaxation": {"space_group": "R-3m", "cell": {"a": 3.625, "c": 17.964}, "sites": [["Y", "6c", 0, 0, 0.2579], ["C", "3a", 0, 0, 0]]}}, "values": {"volume_Å3_per_atom": 23.21, "density_g_per_cm3": 4.53, "formation_energy_eV_per_atom": -0.416, "band_gap_eV": 0.0, "magnetic_order": "ferromagnetic", "net_spin_moment_μB_per_formula_unit": 0.31, "largest_atomic_spin_moment_μB": 0.03}, "measured": ["Measured at an unlisted temperature: a = 3.625 Å and c = 17.964 Å (Maehlen et al., Journal of Alloys and Compounds 351, 151, 2003; COD 1531888). The relaxed volume is 2.2% larger. In the measured cell, the relaxed fractional coordinates put every atom within 0.05 Å of its measured place."], "notes_on_the_results": {"notes": ["Relaxed Y₂C: space group R-3m, 3 atoms in the primitive cell, 23.21 Å³ per atom, 4.53 g/cm³", "Neighbours: Y has 3 C at 2.48 Å and 9 Y (3 at 3.40 and 6 at 3.62 Å). C has 6 Y at 2.48 Å [CY₆ octahedron, angles 86 to 94°].", "The strongest bonds, judged by their lengths, form layers, and the shortest contact between those is Y–Y at 4.04 Å.", "Formation energy: −0.416 eV per atom, from hcp Y (space group P6_3/mmc, ferromagnetic in r²SCAN, unlike the real metal; the moments lower it by about 40 meV per atom) and graphite (space group P6_3/mmc).", "Magnetism: ferromagnetic, with a net moment of 0.31 μB per formula unit (μ₀M = 0.052 T). It lies between the atoms. DFT often gives a metal weak moments that the real one lacks, so these may not be real.", "This is the lowest state found from two collinear starts. On the structure relaxed from parallel spins, rougher runs with fewer k-points give the states these energies in meV per Y: parallel, 0; no moments, +15.1. With each relaxed and with the full k-points, the best other state lies 16.6 meV per Y higher. Most of the moment lies outside the spheres of the atoms that count as magnetic, so these energies aren't couplings between those atoms' spins, and aren't counted as such.", "Band gap (r²SCAN): none, so it is a metal. The density of states at the Fermi level, averaged over about 0.1 eV, is 0.42 per eV per atom. Its spin polarisation is 5%, in favour of the minority spin."]}, "run_times": {"this_calculation": ["ABINIT, r²SCAN single point, 3 runs (3 atoms, light settings): from 68 s (64 k-points, spin-polarised) to 2.5 min (432 k-points, spin-polarised) on 16 vCPUs (AMD EPYC), summing to 4.9 min.", "The learned potential PET-OMat, finite-difference Hessian to precondition DFT's relaxation, 4 runs (3 atoms): 9 s each on 4 vCPUs (Intel Xeon), summing to 36 s.", "ABINIT, r²SCAN relaxation, 4 runs (3 atoms): from 3.2 min (256 k-points, 3 steps) to 56 min (1,728 k-points, spin-polarised, 3 steps) on 16 vCPUs (AMD EPYC), summing to 90 min.", "ABINIT, r²SCAN single point with band energies (3 atoms, 1,728 k-points, bands at 180 k-points, spin-polarised): 14 min on 16 vCPUs (AMD EPYC).", "Together these used 29 vCPU-hours."]}}